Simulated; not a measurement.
{"film": "NiAl", "face": "NiAl(110)", "precursor": "NiCp(NO)", "co_reactants": ["Al(C2H5)3"], "abbreviations": {"CpH": "cyclopentadiene, C5H6", "Cp": "cyclopentadienyl, C5H5"}, "about": "A calculated cycle of thermal atomic layer deposition (ALD), in growth on one face of the film itself, so it says nothing of nucleation on another material. Its values are calculated, and use a measurement only where they say so. The precursor and the process may never have been tried, and volatility wasn't calculated. * marks an adsorbed species, (g) a gas and (s) a solid. Formulas show which atoms are joined, and no multiple bonds.", "caveat": "In rev-vdW-DF2's tests of this slab with Cl, CO and an adatom, a finer k-mesh than the energies' moved an energy of adsorption by up to 0.02 eV (1.2%), a wider cell (where the site was the same) by 0.01 eV (1.1%), and more held layers by 0.04 eV (2.9%), where the percentages are of those energies' mean size.", "series": ["Thermal ALD on NiAl(110) with Al(C2H5)3, in which the metal's precursor changes", "Thermal ALD on NiAl(110) from NiCp(NO), in which the co-reactant changes", "Thermal ALD from NiCp(NO) and Al(C2H5)3, in which the film or its face changes"], "conditions": "NiCp(NO) at 10 Pa for 2 s, then Al(C2H5)3 at 100 Pa for 10 s, each followed by 5 s in vacuum. Single Al(C2H5)3 units are in equilibrium with larger molecules, which are taken to land as such units with no barrier.", "method": {"slab": "The slab was cut from the crystal at rev-vdW-DF2's lattice (a = 2.881 Å), and is 6.2 Å thick, with its lowest 50% of atoms held and Al and Ni outermost. In rev-vdW-DF2 it had the lowest surface energy of 8 endings of 5 low-index faces that aren't polar, each in its smallest cell, at chemical potentials midway between those of the film's equilibria with its two neighbouring solids.", "dft": "Plane-wave PAW DFT in our DFT code. Each adsorbed fragment and each step was calculated alone on a slab about 11 to 14 Å wide. Learned potentials proposed poses and paths, and rev-vdW-DF2 gave the structures and the adsorbates' harmonic vibrations. r²SCAN+rVV10, optB88-vdW and RPBE are single points on those. optB88-vdW is close kin to rev-vdW-DF2, so their agreement shows little. RPBE has no dispersion, and can leave a molecule unbound on those structures, which acts as a false barrier to its landing, so its kinetics means little for bulky precursors.", "network": "The steps were listed by rule: the loss of each ligand, the scissions of small fragments, chosen transfers of H and of ligands, and the ways to volatile products. A step outside that list may be faster. A metal complex or silane that any of our cycles doses is taken only in the pose in which it lands, even where a step makes it on the face. Some have a form that is lower by 0.2 to about 2 eV, so such a step can be far too slow. A larger ligand breaks down only by the one or two routes that a rough search with the learned potential PET-MAD found easiest, and takes H in one order. That choice matters: for one Ru precursor, adding other cycles' carbon fragments cut the growth 7 to 600 times, and the precursor's own deposition thousands of times. The co-reactant by itself runs on all this cycle's steps, which depend on the precursor's ligands, so its own deposit, and whether growth counts as self-limited, can differ greatly between cycles on one face.", "rates": "Harmonic transition-state theory, on the adsorbates' own modes less a saddle's lowest, with those under 50 cm⁻¹ raised to that, and ideal gases with their full entropy. There's no tunnelling, and equivalent paths count once. Diffusion and a molecule's landing in its adsorbed state are assumed to have no barrier. An atom joins or leaves a solid, with no barrier, as a bare adatom. On a flat face a lone one usually lies well above the solid, so the last ligand may leave more easily at a real step or island. A metal atom can also do so with one of the face's O, as at a kink, and in a further run with one halogen. Either can give etching, which may or may not be real. Where DFT's layers of a compound film's own elements, or of Al or Zn, gather into islands, atoms also pass straight between those and the solids, which can speed etching as well as growth, though a step's values are a lone adatom's. Other atoms first have to leave theirs.", "simulation": "Our own mean-field rate equations, with 15 sites a nm² and nothing fitted to measurements, ran from the clean face for up to 100 cycles. Residues can go on building up for thousands, so even a growth that isn't marked as still changing may later fall, or stop. By-products never return, one with a metal, Si or B but no C or H leaves no faster than its vapour pressure in that functional allows (where it isn't also a reactant, and the calculated solids and 100 Pa of O2 can make it up; RPBE's is often many powers of ten above the others', and can give false etching), and the face keeps its structure. In a cycle, residues stay on top and block the face, and a solid that their chemical potentials favour is only noted. The precursor was also run by itself, on the steps that all its cycles on this face share, and once more with its metal's carbides, nitrides, oxides and phosphides free to grow and one atomic layer of the film within reach. Any carbon of its own can also become graphite, with no barrier, in a third such run, and in no other. In those three its own O, and its N except on a nitride, are crowded as its other fragments are. No other solid has a surface of its own, so the model can miss the growth of an oxide that ends a real window. The cycles ended sooner only where they repeated exactly, or were very slow to integrate. Any others are marked as still changing if their deposit varied by over 5% plus 0.005 atoms a nm² in the last 30, unless they swing. A swing's mean can depend on the time steps. The metal and each calculated compound of the film's two elements can grow, with no barrier to nucleation or to mixing, though a bare metal atom reaches a compound only through its pure solid, and one atomic layer of the earlier film can react in each cycle, or in the whole of a reactant's run by itself. Many windows rest on that depth. Bare foreign adatoms that are under 1e-20 a site name no solid, unless the face also holds islands of them, or bare carbon chains.", "crowding": "A fragment's binding weakens as in DFT's layers of it, or of one with the same two or more atoms other than H, and steeply beyond the densest, which a small cell can make too sharp for a large ligand. Any other, and NH3, is raised by the layer's spreading pressure times its van der Waals footprint, and if it's volatile by at most its binding. Any attraction in DFT's layers is left out, unless single atoms gather into islands. A gas with a calculated vapour pressure counts as volatile above 1e-4 Pa, a sharp switch that can itself start or stop the growth. Only this cycle's own layers lend their curves, so another cycle on this face may crowd the same fragment differently. A molecule that may lie on top of the layer takes almost no room, so one that evaporates slowly can pile up past a layer. A metal complex's saddle is raised as its reactants are, and any other by the mean of its two sides. There are no hydrogen bonds between unlike species, so NH3 and H2O are hindered too much. In 5678 of our rev-vdW-DF2 calculations of a fragment or a saddle in a layer of another, made after this rule was chosen, the mean rise was 0.52 eV, and 0.80 eV by this rule, whose mean error was 0.50 eV (77% of the rises' mean size). 40% of those layers were of O, CO, Cl or F, and 75% on pure metals. A full layer can jam, since a step's products need their whole size in it, which can give a false lack of growth. Growth can be very sensitive to those sizes: making one residue 7% smaller cut one cycle's a hundredfold, and giving fragments that differ only in H their own sizes, in place of one, moved some onsets by over 200 K, in several functionals alike. The model also assumes that H crowds only H, that bare metal atoms crowd only each other, that a co-reactant's own O, N, halogen, Si, B, Al or Zn species crowd only each other (but for O beside a halide or oxide precursor), and that all the rest crowd each other. In DFT's layers those groups do crowd each other. The assumption stands in for a real layer's defects and for reactions on top of it, so the groups' amounts can add up to more than a real face holds. One further run has a single group. Where a layer was calculated in two cells, and its lone fragment binds more strongly in the wider one than in the narrower, that gain is left out, as is any smaller repulsion."}, "checks_against_measurements": ["This model missed our pass mark against published processes (70% of each outcome right, and temperatures within 50 K, better than guessing their median and 75% in order). So did an earlier version, whose cases guided its changes. It ran at its own doses, on flat faces, and is fitted to no case, but wasn't built blind to any. Growth counted, self-limited or not, at any temperature that the paper tried, unless one foreign solid stayed favoured. The figures are rev-vdW-DF2's. Its new cases are too few for a pass. Of 6 processes that grew the metal, it grew it in 3, but all of those are just old cases with one more dose. In 6 that grew an oxide or a nitride, it grew no metal, but nothing else either. For 7 precursors, its temperatures of decomposition were a mean 219 K from the published ones (42% of the absolute temperature; +162 K with its sign), or 120 K (23%; +40 K) if their carbon can become graphite, against 85 K for guessing their median. Many of the published ones are only upper bounds, and one is disputed. On the old cases, which are no test of the changes, it grew the metal in 19 of the 24 that did (RPBE in 4, and rev-vdW-DF2 in 2 if every adsorbate crowds every other), and wrongly in 3 of the 11 that didn't. It was off by 78 K (16%; +58 K) in 18 lowest reported temperatures of growth, against 47 K for guessing, and by 267 K (50%; +255 K) in 8 of decomposition, or 126 K (24%; +37 K) with graphite, against 86 K. Temperatures outside 50 to 650 °C count as those ends, and without graphite 9 of the 15 precursors didn't decompose below 650 °C. Most of the processes that grew the metal burn the ligands of Ru, Rh or Ir, and none confirms the model's growth from a chloride, or of a silicide or an aluminide.", "Against the tabulated enthalpies of 26 whole reactions of 12 precursors (halides, carbonyls and RuO₄), for each molecule of precursor, the mean absolute error was 1.57 eV (47% of the mean size) in rev-vdW-DF2, 1.59 (47%) in r²SCAN+rVV10, 1.94 (57%) in optB88-vdW and 1.76 (52%) in RPBE. Every one was too far uphill in every method, so the methods' spread doesn't show this error. VASP repeated three of them in all but RPBE, and was a further 0.05 to 0.36 eV uphill (2% to 13% of the error). In rev-vdW-DF2, 93 differences between them of over 0.3 eV (5.1 on average) were 15% off, and 95% had the right sign. So rev-vdW-DF2 missed our pass mark (0.5 eV and 15%). For 3 that burn two precursors' ligands, the mean absolute error was 5.53 eV (8.9% of the mean size) in rev-vdW-DF2, 4.46 (7.1%) in r²SCAN+rVV10, 5.67 (9.1%) in optB88-vdW and 4.88 (7.8%) in RPBE. So rev-vdW-DF2 missed our pass mark (the same).", "Against 15 barriers of small molecules on Ru, Rh, Ir and NiAl, derived from measurements (three are those of functionals that match molecular beams, one of them RPBE), the mean absolute error was 0.41 eV (46% of the mean size) in rev-vdW-DF2, 0.50 (55%) in r²SCAN+rVV10, 0.35 (39%) in optB88-vdW and 0.16 (18%) in RPBE. On average rev-vdW-DF2 put the 7 from the gas 0.56 eV (77%) too low, the 5 splittings on the surface 0.29 eV (31%) too low and the 3 recombinations 0.28 eV (22%) too high. In rev-vdW-DF2, 29 differences between them of over 0.2 eV (0.87 on average) were 58% off, and 86% had the right sign. So rev-vdW-DF2 missed our pass mark (0.2 eV and 25%, with differences under 50% off and 85% right in sign). RPBE met it. Trends between faces are barely tested. No measured case had a halogen, a precursor or a large ligand, or was on Mo or a silicide.", "Against 9 binding energies of H, O and small molecules on Ru, Rh and Ir, derived from measurements, the mean absolute error was 0.33 eV (29% of the mean size) in rev-vdW-DF2, 0.49 (43%) in r²SCAN+rVV10, 0.33 (29%) in optB88-vdW and 0.29 (25%) in RPBE. In rev-vdW-DF2, all of them were too strong. RPBE's error is mostly that of NH₃ and two alkanes, which it binds too weakly or not at all. In rev-vdW-DF2, 7 differences between them of over 0.2 eV (0.61 on average) were 25% off, and 100% had the right sign. So rev-vdW-DF2 missed our pass mark (0.2 eV and 25%, with differences under 50% off and 85% right in sign). Trends between faces are barely tested. No measured case had a halogen, a precursor or a large ligand, or was on Mo or a compound."], "this_network": {"fragments": 82, "steps": {"with a saddle": 110, "with no saddle on their lowest proposed path": 3, "dropped, since a fragment of theirs falls apart by itself": 1}, "layers": 21}, "how_steps_are_given": "Each functional's list is the reaction energy and the barrier (electronic, in eV), and log10 of the rate constant per second at 200, 300 and 400 °C. All are for the bare face, and count from reactants that lie apart, so crowding changes them. A rate is the constant times each reactant's coverage, and a landing's is for one site at its dose's pressure. The bonds and the prefactor are rev-vdW-DF2's, and the prefactor goes with the electronic barrier at 300 °C. The lists of fastest steps rank only scissions, chosen transfers and desorption, and not additions or most other reverse steps, which may be faster.", "cycle": {"simulation": "rev-vdW-DF2's at 400 °C", "outcome": "no growth of NiAl, with solid Al2O3 favoured", "route": "A closed route for one unit of film, which doesn't run at any useful rate. It's pieced together from the commonest steps in any of that simulation's cycles, with a preference for taking up a co-reactant and for ordinary by-products.", "net": {"reaction": "4/3 Al(C2H5)3(g) + NiCp(NO)(g) → NiAl(s) + 1/3 AlCp(g) + 2/3 CpH(g) + 4 C2H4(g) + 5/3 H2(g) + NO(g)", "electronic energy, and free energy at 200, 300 and 400 °C with each gas at 1 bar, in eV": {"rev-vdW-DF2": [3.49, -0.47, -1.17, -1.87], "r²SCAN+rVV10": [3.78, -0.18, -0.89, -1.58], "optB88-vdW": [3.5, -0.46, -1.16, -1.86], "RPBE": [3.06, -0.9, -1.61, -2.3]}, "agreement": "The functionals agree on the sign at 300 °C, where they differ by up to 0.72 eV, or 60% of its mean size.", "by_other_methods": {"about": "Enthalpy at 298 K, partly from measurement. The gases and the solid's free atoms are in each method, in Gaussians, with rev-vdW-DF2's vibrations. The atoms condense by their elements' measured enthalpies of sublimation (CRC Handbook, 2000), and a compound forms from its elements in rev-vdW-DF2. It has no spin–orbit coupling, whose lowering of a heavy atom would put deposition further downhill. No rate or simulation uses it. Against the tabulated enthalpies of 12 reductions of gaseous halides and oxides by H₂, the mean absolute error was 0.46 eV (20% of the mean size) in ωB97M-V, 0.55 (23%) in ωB97M(2) and 0.35 (15%) in CCSD(T). So ωB97M-V missed our pass mark (0.5 eV and 15%). On the 26 reactions by which the slabs' methods were checked, the mean absolute error was 0.72 eV (21% of the mean size) in ωB97M-V, 0.85 (25%) in ωB97M(2) and 0.32 (9.4%) in CCSD(T). On the 3 that burn ligands, the mean absolute error was 1.68 eV (2.7% of the mean size) in ωB97M-V, 1.68 (2.7%) in ωB97M(2) and 0.32 (2.1%) in CCSD(T) (on the 1 that gave a value). No scored case had Rh or Ir. The double hybrid ωB97M(2) can break down on Ni and Co complexes: it gives 4.0 eV for Ni(CO)4 → Ni + 4 CO, over twice CCSD(T)'s 1.9. No scored case had Co.", "enthalpy_at_25_°C_eV": {"CCSD(T)": 2.8, "ωB97M-V": 1.7, "ωB97M(2)": 3.5}}}, "doses": [{"dose": "NiCp(NO)", "sum": "NiCp(NO)(g) + Al* → NiAl(s) + 2/3 CpH(g) + 1/3 CCHCHCHC* + NO(g)", "steps": [{"step": "NiCp(NO)(g) → NiCp(NO)*", "rev-vdW-DF2": [-2.1, 0.0, 3.8, 3.8, 3.7], "r²SCAN+rVV10": [-2.5, 0.0, 3.8, 3.8, 3.7], "optB88-vdW": [-2.23, 0.0, 3.8, 3.8, 3.7], "RPBE": [-0.57, 0.0, 3.8, 3.8, 3.4]}, {"step": "NiCp(NO)* → Ni(Cp)* + NO*", "rev-vdW-DF2": [0.05, 0.6, 7.1, 8.2, 8.9], "r²SCAN+rVV10": [0.05, 0.63, 6.7, 7.8, 8.7], "optB88-vdW": [0.06, 0.61, 6.9, 8.0, 8.8], "RPBE": [0.17, 0.66, 6.5, 7.6, 8.5], "bonds_at_the_saddle": "Ni–N 2.65 Å", "log10_prefactor": 13.4}, {"step": "Ni(Cp)* → Ni* + (Cp)*", "rev-vdW-DF2": [1.39, 1.74, -5.3, -2.1, 0.1], "r²SCAN+rVV10": [1.48, 1.93, -7.4, -3.9, -1.4], "optB88-vdW": [1.47, 1.74, -5.3, -2.2, 0.0], "RPBE": [1.8, 2.07, -8.8, -5.1, -2.4], "bonds_at_the_saddle": "Ni–C 2.98 Å", "log10_prefactor": 13.1}, {"step": "(Cp)* → cyclo[CCHCHCHCH]* + H*", "times": "1/3", "rev-vdW-DF2": [0.32, 1.06, 4.3, 6.1, 7.4], "r²SCAN+rVV10": [0.31, 1.13, 3.6, 5.5, 6.9], "optB88-vdW": [0.28, 1.0, 5.0, 6.7, 7.9], "RPBE": [0.35, 0.89, 6.2, 7.7, 8.7], "bonds_at_the_saddle": "C–H 1.81 Å", "log10_prefactor": 15.5}, {"step": "cyclo[CCHCHCHCH]* → cyclo[CCCHCHCH]* + H*", "times": "1/3", "rev-vdW-DF2": [0.14, 0.7, 6.8, 8.0, 8.8], "r²SCAN+rVV10": [0.0, 0.71, 6.7, 7.9, 8.7], "optB88-vdW": [0.15, 0.69, 6.9, 8.0, 8.8], "RPBE": [0.01, 0.66, 7.3, 8.3, 9.1], "bonds_at_the_saddle": "C–H 1.69 Å", "log10_prefactor": 14.1}, {"step": "(Cp)* + H* → CpH*", "times": "2/3", "rev-vdW-DF2": [0.25, 0.92, 4.5, 6.3, 7.5], "r²SCAN+rVV10": [0.38, 1.23, 1.2, 3.5, 5.1], "optB88-vdW": [0.76, 6.3, 7.7, 8.7], "RPBE": [0.1, 0.58, 8.2, 9.3, 10.1], "bonds_at_the_saddle": "C–H 1.57 Å", "log10_prefactor": 14.4}, {"step": "CpH* → CpH(g)", "times": "2/3", "rev-vdW-DF2": [0.67, 0.67, 11.1, 12.3, 13.0], "r²SCAN+rVV10": [0.94, 0.94, 8.3, 9.9, 11.1], "optB88-vdW": [0.52, 0.52, 12.7, 13.1, 13.1], "RPBE": [-0.51, 0.0, 13.0, 13.1, 13.1], "log10_prefactor": 18.2}, {"step": "cyclo[CCCHCHCH]* → CCHCHCHC*", "times": "1/3", "rev-vdW-DF2": [-0.09, 0.7, 6.0, 7.2, 8.1], "r²SCAN+rVV10": [-0.18, 0.76, 5.3, 6.7, 7.6], "optB88-vdW": [-0.06, 0.7, 6.0, 7.3, 8.1], "RPBE": [-0.02, 0.78, 5.2, 6.6, 7.5], "bonds_at_the_saddle": "C–C 2.06 Å", "log10_prefactor": 13.4}, {"step": "NO* → NO(g)", "rev-vdW-DF2": [2.03, 2.03, -4.4, -0.8, 1.8], "r²SCAN+rVV10": [2.14, 2.14, -5.6, -1.7, 1.0], "optB88-vdW": [2.07, 2.07, -4.8, -1.1, 1.5], "RPBE": [1.06, 1.06, 5.9, 7.8, 9.1], "log10_prefactor": 17.1}, {"step": "Ni* → Ni(s)", "reaction_energy_eV": {"rev-vdW-DF2": -0.96, "r²SCAN+rVV10": -1.2, "optB88-vdW": -0.92, "RPBE": -0.87}}, {"step": "Ni(s) + Al* → NiAl(s)", "reaction_energy_eV": {"rev-vdW-DF2": -1.5, "r²SCAN+rVV10": -1.62, "optB88-vdW": -1.43, "RPBE": -1.6}}]}, {"dose": "Al(C2H5)3", "sum": "4/3 Al(C2H5)3(g) + 1/3 CCHCHCHC* → 1/3 AlCp(g) + Al* + 4 C2H4(g) + 5/3 H2(g)", "steps": [{"step": "Al(C2H5)3(g) → Al(C2H5)3*", "times": "4/3", "rev-vdW-DF2": [-1.2, 0.0, 4.9, 4.8, 4.8], "r²SCAN+rVV10": [-1.37, 0.0, 4.9, 4.8, 4.8], "optB88-vdW": [-1.25, 0.0, 4.9, 4.8, 4.8], "RPBE": [0.16, 0.16, -3.0, -2.5, -2.1]}, {"step": "Al(C2H5)3* → Al(C2H5)2* + C2H5*", "times": "4/3", "rev-vdW-DF2": [-0.11, 11.1, 11.5, 11.8], "r²SCAN+rVV10": [-0.06, 0.19, 11.3, 11.7, 11.9], "optB88-vdW": [-0.11, 0.27, 10.5, 11.0, 11.3], "RPBE": [-0.32, 0.26, 10.6, 11.1, 11.4], "bonds_at_the_saddle": "Al–C 3.17 Å", "log10_prefactor": 13.4}, {"step": "Al(C2H5)2* → Al(C2H5)* + C2H5*", "times": "4/3", "rev-vdW-DF2": [0.32, 0.43, 7.0, 7.8, 8.3], "r²SCAN+rVV10": [0.33, 0.35, 7.9, 8.5, 8.9], "optB88-vdW": [0.32, 0.47, 6.6, 7.4, 8.0], "RPBE": [0.27, 0.61, 5.0, 6.1, 6.9], "bonds_at_the_saddle": "Al–C 3.11 Å", "log10_prefactor": 11.5}, {"step": "CCHCHCHC* → cyclo[CCCHCHCH]*", "times": "1/3", "rev-vdW-DF2": [0.09, 0.79, 4.8, 6.2, 7.3], "r²SCAN+rVV10": [0.18, 0.94, 3.2, 4.9, 6.2], "optB88-vdW": [0.06, 0.76, 5.1, 6.5, 7.5], "RPBE": [0.02, 0.79, 4.7, 6.2, 7.2], "bonds_at_the_saddle": "C–C 2.06 Å", "log10_prefactor": 13.2}, {"step": "Al(C2H5)* → Al* + C2H5*", "rev-vdW-DF2": [1.25, 1.41, -2.5, 0.0, 1.8], "r²SCAN+rVV10": [1.5, 1.6, -4.6, -1.7, 0.4], "optB88-vdW": [1.2, 1.41, -2.5, 0.1, 1.9], "RPBE": [1.52, 1.84, -7.1, -3.8, -1.4], "bonds_at_the_saddle": "Al–C 3.06 Å", "log10_prefactor": 12.4}, {"step": "C2H5* → C2H4* + H*", "times": "4", "rev-vdW-DF2": [0.06, 0.78, 5.2, 6.5, 7.3], "r²SCAN+rVV10": [-0.15, 0.64, 6.7, 7.7, 8.4], "optB88-vdW": [0.21, 0.94, 3.5, 5.0, 6.1], "RPBE": [0.27, 0.94, 3.5, 5.0, 6.1], "bonds_at_the_saddle": "C–H 1.50 Å", "log10_prefactor": 13.3}, {"step": "cyclo[CCCHCHCH]* + H* → cyclo[CCHCHCHCH]*", "times": "1/3", "rev-vdW-DF2": [-0.14, 0.56, 6.8, 7.9, 8.7], "r²SCAN+rVV10": [0.0, 0.71, 5.3, 6.6, 7.6], "optB88-vdW": [-0.15, 0.54, 7.1, 8.2, 8.9], "RPBE": [-0.01, 0.65, 6.0, 7.2, 8.1], "bonds_at_the_saddle": "C–H 1.69 Å", "log10_prefactor": 12.9}, {"step": "cyclo[CCHCHCHCH]* + H* → (Cp)*", "times": "1/3", "rev-vdW-DF2": [-0.32, 0.75, 6.2, 7.6, 8.6], "r²SCAN+rVV10": [-0.31, 0.82, 5.4, 7.0, 8.1], "optB88-vdW": [-0.28, 0.72, 6.5, 7.9, 8.8], "RPBE": [-0.35, 0.54, 8.4, 9.4, 10.1], "bonds_at_the_saddle": "C–H 1.81 Å", "log10_prefactor": 14.2}, {"step": "Al(C2H5)* + (Cp)* → Al(C2H5)(Cp)*", "times": "1/3", "note": "Its lowest proposed path had no saddle. Any further barrier is the height of a pose on that path over the lowest one.", "rev-vdW-DF2": [0.12, 0.36, 9.6, 10.4, 11.0], "r²SCAN+rVV10": [0.34, 0.48, 8.3, 9.3, 10.0], "optB88-vdW": [-0.08, 0.24, 10.9, 11.5, 11.9], "RPBE": [-0.07, 0.36, 9.6, 10.4, 11.0], "log10_prefactor": 13.6}, {"step": "Al(C2H5)(Cp)* → Al(Cp)* + C2H5*", "times": "1/3", "rev-vdW-DF2": [-0.05, 0.29, 8.5, 9.1, 9.5], "r²SCAN+rVV10": [-0.14, 0.23, 9.1, 9.6, 9.9], "optB88-vdW": [-0.02, 0.33, 8.1, 8.7, 9.2], "RPBE": [-0.32, 0.32, 8.2, 8.8, 9.3], "bonds_at_the_saddle": "Al–C 2.66 Å", "log10_prefactor": 11.6}, {"step": "Al(Cp)* → AlCp(g)", "times": "1/3", "rev-vdW-DF2": [2.35, 2.35, -7.9, -3.7, -0.9], "r²SCAN+rVV10": [2.86, 2.86, -13.4, -8.3, -4.7], "optB88-vdW": [2.29, 2.29, -7.3, -3.2, -0.4], "RPBE": [1.71, 1.71, -1.1, 1.9, 3.9], "log10_prefactor": 16.9}, {"step": "C2H4* → C2H4(g)", "times": "4", "rev-vdW-DF2": [0.49, 0.49, 11.4, 12.1, 12.6], "r²SCAN+rVV10": [0.65, 0.65, 9.7, 10.7, 11.4], "optB88-vdW": [0.44, 0.44, 12.0, 12.6, 13.0], "RPBE": [-0.11, 0.0, 13.0, 13.1, 13.1], "log10_prefactor": 16.5}, {"step": "2 H* → H2*", "times": "5/3", "note": "Its top is the highest of several saddles.", "rev-vdW-DF2": [0.57, 0.78, 5.4, 6.9, 7.9], "r²SCAN+rVV10": [0.86, 0.87, 4.4, 6.1, 7.3], "optB88-vdW": [0.44, 0.78, 5.5, 7.0, 8.0], "RPBE": [0.36, 0.74, 5.8, 7.3, 8.3], "bonds_at_the_saddle": "H–H 1.26 Å", "log10_prefactor": 13.8}, {"step": "H2* → H2(g)", "times": "5/3", "rev-vdW-DF2": [0.04, 0.04, 11.8, 11.7, 11.6], "r²SCAN+rVV10": [0.04, 0.04, 11.8, 11.7, 11.6], "optB88-vdW": [0.05, 0.05, 11.6, 11.6, 11.5], "RPBE": [-0.01, 0.0, 12.3, 12.1, 11.9], "log10_prefactor": 12.0}]}]}, "competing_reactions": {"fastest_steps_of_each_reactant_and_ligand": {"NiCp(NO)*": [{"step": "NiCp(NO)* → Ni(Cp)* + NO*", "values": "as above"}, {"step": "NiCp(NO)* → Ni(cyclo[CCHCHCHCH])(NO)* + H*", "rev-vdW-DF2": [0.67, 1.54, -2.0, 0.6, 2.4], "r²SCAN+rVV10": [0.65, 1.52, -1.8, 0.7, 2.5], "optB88-vdW": [0.72, 1.66, -3.3, -0.5, 1.4], "RPBE": [0.89, 1.88, -5.6, -2.4, -0.2], "bonds_at_the_saddle": "C–H 1.69 Å", "log10_prefactor": 14.1}, {"step": "NiCp(NO)* → NiCp(NO)(g)", "rev-vdW-DF2": [2.1, 2.1, -4.4, -0.6, 2.1], "r²SCAN+rVV10": [2.5, 2.5, -8.6, -4.1, -0.9], "optB88-vdW": [2.23, 2.23, -5.7, -1.7, 1.1], "RPBE": [0.57, 0.57, 11.9, 12.9, 13.1], "log10_prefactor": 17.9}], "Al(C2H5)3*": [{"step": "Al(C2H5)3* → Al(C2H5)2* + C2H5*", "values": "as above"}, {"step": "Al(C2H5)3* → Al(C2H5)3(g)", "rev-vdW-DF2": [1.2, 1.2, 6.4, 8.5, 9.9], "r²SCAN+rVV10": [1.37, 1.37, 4.5, 6.9, 8.6], "optB88-vdW": [1.25, 1.25, 5.8, 8.0, 9.5], "RPBE": [-0.16, 0.0, 13.0, 13.1, 13.1], "log10_prefactor": 19.0}], "(Cp)*": [{"step": "(Cp)* → cyclo[CCHCHCHCH]* + H*", "values": "as above"}], "NO*": [{"step": "NO* → N* + O*", "rev-vdW-DF2": [-2.55, 0.24, 10.4, 10.8, 11.1], "r²SCAN+rVV10": [-2.72, 0.28, 9.9, 10.4, 10.8], "optB88-vdW": [-2.67, 0.19, 10.9, 11.2, 11.5], "RPBE": [-2.45, 0.35, 9.1, 9.8, 10.2], "bonds_at_the_saddle": "N–O 1.76 Å", "log10_prefactor": 12.9}, {"step": "NO* → NO(g)", "values": "as above"}], "C2H5*": [{"step": "C2H5* → CH3CH* + H*", "rev-vdW-DF2": [0.35, 0.78, 5.6, 6.9, 7.7], "r²SCAN+rVV10": [0.12, 0.67, 6.9, 7.9, 8.6], "optB88-vdW": [0.5, 0.88, 4.5, 5.9, 6.9], "RPBE": [0.62, 1.0, 3.3, 5.0, 6.1], "bonds_at_the_saddle": "C–H 1.88 Å", "log10_prefactor": 13.7}, {"step": "C2H5* → C2H4* + H*", "values": "as above"}, {"step": "C2H5* → CH2* + CH3*", "rev-vdW-DF2": [0.75, 1.4, -1.8, 0.6, 2.4], "r²SCAN+rVV10": [0.45, 1.27, -0.5, 1.7, 3.3], "optB88-vdW": [0.91, 1.53, -3.2, -0.5, 1.4], "RPBE": [1.13, 1.62, -4.2, -1.3, 0.7], "bonds_at_the_saddle": "C–C 2.12 Å", "log10_prefactor": 12.9}]}, "the_precursor_alone": {"about": "One dose and purge of the precursor on the clean face at 400 °C, in rev-vdW-DF2's simulation.", "gases_given_off_less_taken_up_per_nm2": {"H2(g)": 2.7, "NiCp(NO)(g)": -2.4, "N2(g)": 0.02, "HCN(g)": 0.0098, "CpH(g)": 0.0068}, "left_on_each_nm2": {"O*": 2.4, "N*": 2.3, "CCHCHCHC*": 1.4, "CCHCHCC*": 0.76, "cyclo[CCCHCHCH]*": 0.19}, "one_of_its_routes": "3/2 NiAl(s) + NiCp(NO)(g) → 1/2 Ni5Al3(s) + CCHCHCHC* + H2(g) + N* + O*", "steps": [{"step": "NiCp(NO)(g) → NiCp(NO)*", "values": "as above"}, {"step": "NiCp(NO)* → Ni(Cp)* + NO*", "values": "as above"}, {"step": "Ni(Cp)* → Ni* + (Cp)*", "values": "as above"}, {"step": "(Cp)* → cyclo[CCHCHCHCH]* + H*", "values": "as above"}, {"step": "cyclo[CCHCHCHCH]* → cyclo[CCCHCHCH]* + H*", "values": "as above"}, {"step": "cyclo[CCCHCHCH]* → CCHCHCHC*", "values": "as above"}, {"step": "NO* → N* + O*", "values": "as above"}, {"step": "2 H* → H2*", "values": "as above"}, {"step": "H2* → H2(g)", "values": "as above"}, {"step": "Ni* → Ni(s)", "values": "as above"}, {"step": "5/2 NiAl(s) → 1/2 Ni5Al3(s) + Al*", "times": "3/5", "reaction_energy_eV": {"rev-vdW-DF2": 1.19, "r²SCAN+rVV10": 1.42, "optB88-vdW": 1.12, "RPBE": 1.33}}, {"step": "2/3 Ni(s) + Al* → 1/3 Ni2Al3(s)", "times": "3/2", "reaction_energy_eV": {"rev-vdW-DF2": -1.22, "r²SCAN+rVV10": -1.33, "optB88-vdW": -1.2, "RPBE": -1.33}}, {"step": "5/9 Ni2Al3(s) → 2/9 Ni5Al3(s) + Al*", "times": "9/10", "reaction_energy_eV": {"rev-vdW-DF2": 0.91, "r²SCAN+rVV10": 1.05, "optB88-vdW": 0.9, "RPBE": 1.02}}]}, "by_thermodynamics": {"about": "Each reactant's most favourable overall reaction by itself or with the film, whatever its rate, among the calculated solids and this network's gases, by rev-vdW-DF2's free energy at 300 °C.", "NiCp(NO)": {"reaction": "17/3 NiAl(s) + NiCp(NO)(g) → 4/3 Ni5Al3(s) + 1/3 Al2O3(s) + AlN(s) + 15/4 C(s) + 5/4 CH4(g)", "electronic energy, and free energy at 200, 300 and 400 °C with each gas at 1 bar, in eV": {"rev-vdW-DF2": [-9.3, -8.93, -8.85, -8.76], "r²SCAN+rVV10": [-9.83, -9.46, -9.38, -9.3], "optB88-vdW": [-9.89, -9.52, -9.44, -9.35], "RPBE": [-7.26, -6.89, -6.81, -6.72]}, "agreement": "The functionals agree on the sign at 300 °C, where they differ by up to 2.63 eV, or 31% of its mean size."}, "Al(C2H5)3": {"reaction": "2 NiAl(s) + Al(C2H5)3(g) → Ni2Al3(s) + 9/4 C(s) + 15/4 CH4(g)", "electronic energy, and free energy at 200, 300 and 400 °C with each gas at 1 bar, in eV": {"rev-vdW-DF2": [-2.68, -4.12, -4.39, -4.65], "r²SCAN+rVV10": [-2.75, -4.18, -4.45, -4.71], "optB88-vdW": [-2.64, -4.08, -4.34, -4.6], "RPBE": [-2.52, -3.95, -4.22, -4.48]}, "agreement": "The functionals agree on the sign at 300 °C, where they differ by up to 0.23 eV, or 5% of its mean size."}}, "decomposition_in_the_gas": {"method": "Single points in Gaussian bases in our DFT code, on PBE0-D3(BJ) structures, for the single steps that a search with the learned potential OrbMol-v2 found likeliest. Saddles have transition-state theory's rates, and bonds that break without one a ceiling, from rejoining at every collision. The rates are for 10 Pa of the vapour in 100 Pa of N2, and are forward ones alone, so less is lost where the products rejoin. Surfaces, chains and routes of several steps aren't counted, and can be far faster. Against 5 measured rates of silanes' and aluminium alkyls' eliminations at high pressure, the rates were off by a mean factor of 18.1 in ωB97M-V, 19.8 in PBE0-D3(BJ) and 86.0 in r²SCAN-D4. As free-energy barriers, in ωB97M-V, 8 differences between them of over 0.2 eV (0.68 on average) were 29% off, and 100% had the right sign. So ωB97M-V missed our pass mark (tenfold, with differences under 50% off and 85% right in sign). No transition metal's rate was checked, nor the slowing at low pressure. These rates aren't in the simulation.", "NiCp(NO)": {"fastest_at_400_°C": "NiCp(NO) → NiCp + NO", "doubts": ["Some of these results are doubtful; see the notes after them."], "log10 of a ceiling on the calculated channels' forward rate per second at 200, 300 and 400 °C": {"ωB97M-V": [-5.5, -1.3, 1.3], "PBE0-D3(BJ)": [-10.2, -5.0, -1.4], "r²SCAN-D4": [-22.2, -14.8, -9.7], "ωB97M(2)": [-17.9, -11.3, -6.7], "CCSD(T)": [-17.3, -10.8, -6.3]}, "notes_on_the_results": {"doubts": ["ωB97M-V's energy of NiCp(NO) → NiCp + NO is 108 kJ/mol below CCSD(T)'s 351 (both electronic), so the main value is unsure."]}}, "Al(C2H5)3": {"fastest_at_400_°C": "Al(C2H5)3 → AlH(C2H5)2 + C2H4", "log10 of the calculated channels' forward rate per second at 200, 300 and 400 °C": {"ωB97M-V": [-1.5, 1.0, 2.8], "PBE0-D3(BJ)": [-0.8, 1.6, 3.3], "r²SCAN-D4": [0.5, 2.6, 4.2], "ωB97M(2)": [-2.0, 0.6, 2.4], "CCSD(T)": [-1.8, 0.8, 2.6]}}}}, "simulated_growth": {"about": "Simulated every 25 °C. Growth is the metal's atoms a nm² in the last cycle, and counts from 0.15. It's unlimited, as in chemical vapour deposition, if it's over 30 or if a dose of the precursor by itself still deposits over a quarter as much after 200 to 1,900 s of it, on the shared steps, which lack any traps or routes that this cycle's add. That deposit may then still be changing, by tenfold or more. What one reactant deposits otherwise is named at about that share, and etching is a net loss of the metal. Such rates assume an endless supply of gas. Self-limited growth needn't be saturated, since the cycle may clear the residues that stop a reactant by itself. A window is where growth is self-limited, the metal's share of the deposit is within 9 at.% of the film's, the precursor doesn't go on depositing with its residues, and no foreign solid is named. One is named only if it's favoured at the end of every dose (in unlimited growth, of the precursor's), among the elements and the incomplete set of compounds, nearly all binary, that were calculated. The face also has to hold over one atom a nm² of each of its foreign elements, even if only in whole ligands, so a solid may be favoured within a window too. Of several, the one that gains most for each of its atoms is named, though another may be more stable. All four functionals put every checked deposition from a halide, a carbonyl or RuO4 too far uphill, by about half of its enthalpy's mean size, so a lack of growth, or etching, may be false even where they agree.", "doubt": "The precursor's carbon has no sink in the model's main runs, so any that stays shuts the face, and limits the growth by assumption. A lack of deposition by the precursor alone, or a window's upper end, is therefore no sign that it's stable. In the other limit, if its carbon can also become graphite with no barrier, which may be too easy, the precursor alone still stops up to 650 °C in rev-vdW-DF2. Other residues, or fragments that don't reach bare C, can still shut the face, so that is no sign of stability either.", "rev-vdW-DF2": {"outcomes": {"50 to 350 °C": "no growth of NiAl, with solid AlN favoured", "375 to 550 °C": "no growth of NiAl, with solid Al2O3 favoured", "575 °C": "the cycles deposit an excess of the co-reactant's metal, with solid Al2O3 favoured; the co-reactant by itself, from the clean face, goes on depositing its own metal", "600 °C": "the cycles deposit an excess of the co-reactant's metal, with solid Al2O3 favoured", "625 °C": "no growth of NiAl, with solid C favoured; the co-reactant by itself, from the clean face, goes on depositing its own metal", "650 °C": "the cycles deposit an excess of the co-reactant's metal, with solid C favoured; the co-reactant by itself, from the clean face, goes on depositing its own metal"}, "°C": [100, 150, 200, 250, 300, 350, 400], "Ni in a cycle": [0, 0, 0, 0.0096, 0, 0, 0], "Al in a cycle": [0, 0, 0, 0.016, 0.022, 0.11, 0.2], "Ni from the precursor alone, with no sink for its carbon": [0, 0, 0, 0, 0.024, 0, 0], "Ni from the precursor alone, if its residues can form solids, and its carbon graphite, with no barrier": [0, 0, 0, 0, 0.024, 0, 0.023], "still_changing_in_the_last_cycle": "275 to 300, 375 to 425, 475, 525 and 625 °C", "where_the_layer_swings_from_cycle_to_cycle_so_that_the_last_ones'_mean_is_given": "550 to 600 and 650 °C", "C left in broken ligands by its first dose": [0, 0, 0, 0.023, 0.61, 6.8, 12], "at_400_°C_where_the_cycles_give_no_growth": {"left_on_each_nm2": {"Al*": 13, "Al(C2H5)*": 4.7, "CCHCHC*": 2.6, "O*": 2.6}, "most_limiting_step": "The face is still slowly filling with C and O, of which the doses remove less than they bring."}}, "r²SCAN+rVV10": {"outcomes": {"50 to 400 °C": "no growth of NiAl, with solid AlN favoured", "425 to 525 °C": "no growth of NiAl, with solid Al2O3 favoured", "550 °C": "the cycles deposit an excess of the co-reactant's metal, with solid Al2O3 favoured", "575 to 600 °C": "the cycles deposit an excess of the co-reactant's metal, with solid Al2O3 favoured; the co-reactant by itself, from the clean face, goes on depositing its own metal", "625 to 650 °C": "the cycles deposit an excess of the co-reactant's metal, with solid C favoured; the co-reactant by itself, from the clean face, goes on depositing its own metal"}, "°C": [100, 150, 200, 250, 300, 350, 400], "Ni in a cycle": [0, 0, 0, 0, 0, 0, 0], "Al in a cycle": [0, 0, 0, 0.0092, 0.011, 0.011, 0.084], "Ni from the precursor alone, with no sink for its carbon": [0, 0, 0, 0, 0.017, 0, 0], "Ni from the precursor alone, if its residues can form solids, and its carbon graphite, with no barrier": [0, 0, 0, 0, 0.017, 0, 0.018], "still_changing_in_the_last_cycle": "275 to 300, 375 to 475 and 525 to 650 °C", "C left in broken ligands by its first dose": [0, 0, 0, 0, 0.11, 1.9, 11], "at_400_°C_where_the_cycles_give_no_growth": {"left_on_each_nm2": {"Al*": 13, "Al(C2H5)*": 4.7, "O*": 2.7, "CCHCHCC*": 2.5}, "most_limiting_step": "The face is still slowly filling with C and O, of which the doses remove less than they bring."}}, "optB88-vdW": {"outcomes": {"50 to 375 °C": "no growth of NiAl, with solid AlN favoured", "400 to 550 °C": "no growth of NiAl, with solid Al2O3 favoured", "575 °C": "the cycles deposit an excess of the co-reactant's metal, with solid Al2O3 favoured", "600 to 650 °C": "the cycles deposit an excess of the co-reactant's metal, with solid C favoured; the co-reactant by itself, from the clean face, goes on depositing its own metal"}, "°C": [100, 150, 200, 250, 300, 350, 400], "Ni in a cycle": [0, 0, 0, 0.011, 0, 0.0058, 0.0051], "Al in a cycle": [0, 0, 0, 0.013, 0.012, 0.0091, 0.045], "Ni from the precursor alone, with no sink for its carbon": [0, 0, 0, 0, 0.029, 0, 0.0058], "Ni from the precursor alone, if its residues can form solids, and its carbon graphite, with no barrier": [0, 0, 0, 0, 0.029, 0, 0.0092], "still_changing_in_the_last_cycle": "275 to 325, 375 to 425, 525 to 550 and 600 °C", "earlier_cycles_that_did_grow_where_the_last_doesn't,_if_ten_or_more": {"300 °C": 11}, "C left in broken ligands by its first dose": [0, 0, 0, 0.02, 0.53, 6.2, 12], "at_400_°C_where_the_cycles_give_no_growth": {"left_on_each_nm2": {"Al*": 13, "Al(C2H5)*": 4.7, "O*": 4.3, "CCHCHC*": 2.5}, "most_limiting_step": "The face is still slowly filling with C and O, of which the doses remove less than they bring."}}, "RPBE": {"outcomes": {"50 to 600 °C": "no growth of NiAl, with solid C favoured", "625 to 650 °C": "no growth of NiAl, with solid C favoured; the co-reactant by itself, from the clean face, goes on depositing its own metal"}, "°C": [100, 150, 200, 250, 300, 350, 400], "Ni in a cycle": [0, 0, 0, 0, 0, 0.011, 0], "Al in a cycle": [0, 0, 0, 0, 0, 0, 0.015], "Ni from the precursor alone, with no sink for its carbon": [0, 0, 0, 0, 0, 0.013, 0.014], "Ni from the precursor alone, if its residues can form solids, and its carbon graphite, with no barrier": [0, 0, 0, 0, 0, 0.013, 0.017], "still_changing_in_the_last_cycle": "375 to 425 and 500 to 650 °C", "C left in broken ligands by its first dose": [0, 0, 0, 0, 0, 0.025, 0.37], "at_400_°C_where_the_cycles_give_no_growth": {"left_on_each_nm2": {"C2*": 2.7, "O*": 0.85, "CCHCHCHC*": 0.37, "cyclo[CCCHCHCH]*": 0.19}, "most_limiting_step": "None was confirmed. Making Al(C2H5)3* → Al(C2H5)2* + C2H5* ten times faster both ways raises the growth a few cycles later from 0.0013 to 0.0099, the most of 20 tried that pile up no residue, but that gain fades. Over the last 20 of 200 more cycles the mean growth is 0.00011 with that haste, and 9e-05 without. No other step was followed so long."}}, "rev-vdW-DF2, if every adsorbate crowds every other": {"50 to 350 °C": "no growth of NiAl, with solid AlN favoured", "375 to 400 °C": "no growth of NiAl, with solid Al2O3 favoured", "425 to 650 °C": "no growth of NiAl, with solid C favoured"}}, "one_simulated_cycle": {"about": "Cycle 100 of rev-vdW-DF2's simulation at 400 °C, on each nm². Only the largest amounts are given.", "doses": [{"dose": "NiCp(NO)", "gases_given_off_less_taken_up": {"H2(g)": 0.016}, "left_after_its_purge": {"Al*": 13, "Al(C2H5)*": 4.7, "CCHCHC*": 2.6, "O*": 2.6, "CCHCHCC*": 1.1, "C2*": 0.091}, "change_in_solids": {}}, {"dose": "Al(C2H5)3", "gases_given_off_less_taken_up": {"C2H4(g)": 0.6, "H2(g)": 0.29, "Al(C2H5)3(g)": -0.2}, "left_after_its_purge": {"Al*": 13, "Al(C2H5)*": 4.7, "CCHCHC*": 2.6, "O*": 2.6, "CCHCHCC*": 1.1, "C2*": 0.068}, "change_in_solids": {"Al(s)": 0.2}}]}, "simulated_window_up_to_400_°C": {"rev-vdW-DF2": "none", "r²SCAN+rVV10": "none", "optB88-vdW": "none", "RPBE": "none", "agreement": "No functional has one.", "rev-vdW-DF2, if every adsorbate crowds every other": "none"}}